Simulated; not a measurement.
{"formula": "CePdAs", "space_group": "P6_3/mmc", "property": "magnetic moments under pressure", "method": {"name": "r²SCAN, from cells of slightly less and more volume with the shape and atoms relaxed, at 0 K", "program": "dft", "known_error": "In our tests of r²SCAN on three strongly magnetic metals, the net moment's fall with pressure was within 12% of the measured one in two of them, but three times too small in YFe₂, and in 29 crystals whose d ln m/d ln V was 1 or more, another meta-GGA found no magnetic order in half, and typically differed by a factor of two in the rest."}, "notes": ["The remaining notes are on the crystal's structure and ground state.", "r²SCAN leaves the 4f electron of trivalent Ce at the Fermi level, which can make an insulator a metal. A partly filled 4f shell has several states in r²SCAN, and a calculation can end in one that is up to 0.1 eV per atom above the lowest.", "r²SCAN can give a metal moments that are too large, or that the real one lacks, and can choose the wrong order."], "caution": "Some of these results are doubtful; see the notes after them.", "values": {"log_moment_slope_with_log_volume": 0.17, "hydrostatic_bulk_modulus_GPa": 92.1}, "structure": {"cell": {"a": 4.382, "c": 7.859}, "sites": [["Ce", "2a", 0, 0, 0], ["Pd", "2c", "1/3", "2/3", 0.25], ["As", "2d", "1/3", "2/3", 0.75]], "relaxed_in": "r²SCAN", "starting_structure": "a calculated one from the Materials Project"}, "ground_state": {"method": "r²SCAN", "program": "dft", "energy_above_hull_meV_per_atom": 0, "magnetic_order": "ferromagnetic", "kind_of_order_is_decided_in_this_method": false}, "notes_on_the_results": {"notes": ["With 2% less and more volume (steps of 0.02 in ln V), and the shape and atoms relaxed, in the same magnetic order, the pressure changes by +1.91 and −1.77 GPa, which is a bulk modulus of 92.1 GPa. Each 1% of volume changes a by 0.22% and c by 0.55%.", "The integral of the spin density's size, which is 0.39 μB per atom, changes by −0.35% when squeezed and by +0.33% when stretched, so d ln m/d ln V is 0.17. The net moment changes by −0.001 and +0.001 μB per formula unit.", "Its elastic constants didn't settle whether the structure is mechanically stable, and these results are for it with its symmetry kept.", "The remaining notes are on the crystal's structure and ground state.", "Learned potentials relaxed some other structures of this formula and put them higher, and DFT didn't calculate them, so one may still be lower.", "The magnetic order is undecided, since the lowest states are too close to rank with confidence.", "The ground state's bands, in r²SCAN, touch or overlap only slightly, and that functional can close a real gap."]}, "run_times": {"this_property": ["r²SCAN relaxation in a fixed cell, 5 runs (6 atoms, 847 k-points, spin-polarised, 1 step): 35 s to 2.0 min each on 16 vCPUs (AMD EPYC), summing to 5.0 min."]}}